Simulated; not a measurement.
{"molecule": "BCl3(OH2)", "what": "The cross section and rate for the ionisation of aquatrichloroboron by electrons, with its polarisability, in the gas", "formula": "H2BCl3O", "ligands": {"OH2": "aqua"}, "about": "Each species is calculated as one molecule in vacuum, in its lowest form found. Molecules are chosen to fill series, and some have never been made.", "series": ["The ions of MCl3(OH2), in the gas", "The ions of B(OH2)X3, in the gas", "The ions of BCl3L (L neutral), in the gas", "The ions of BClₙ(OH2), in the gas"], "method": {"structure": "The lowest form found of the neutral, a singlet, from starts that the learned potential OrbMol-v2 proposed. It was relaxed in ωB97X-D3(BJ), in PySCF.", "cross_section": "The binary-encounter-Bethe (BEB) model of Kim and Rudd (Phys. Rev. A 50, 3954), a formula with no fitted constant, on the binding and kinetic energies of Hartree–Fock orbitals from PySCF 2.15.1. Those are in def2-TZVP. The level with the largest share (94%) of the orbital that ωB97X-D3(BJ)'s ion lacks is moved to ωB97M-V's vertical ionisation energy, as is any that lies above that, and the others keep Hartree–Fock's energies, which are often too deep. The rates depend strongly on those levels, so they're rougher than the peak. It's the total over all the ions that a collision gives, but leaves out excitation followed by autoionisation. Orbitals of like energies are listed together. Atoms beyond Ne have that basis uncontracted, and SBKJC core potentials, after Huo and Kim (Chem. Phys. Lett. 319, 576). Ionisation from those cores is left out.", "on_G₀W₀'s_levels": "The same sum, on ωB97X-D3(BJ)'s orbitals in that basis, with their binding energies from PySCF's G₀W₀ (density-fitted, by analytic continuation), and with no level moved. Each estimates a band of the photoelectron spectrum, without spin–orbit coupling, though beyond about 20 eV a real band often breaks up into satellites. Levels that DFT puts deeper than 40 eV only keep DFT's energies, and are marked so. A level's make-up is Löwdin's, in the free atoms' orbitals.", "dipole_and_polarisability": "ωB97M-V without its VV10 term, in PySCF, with all electrons in x2c-TZVPPall and diffuse functions. The polarisability is the electronic part alone, from the dipole in small static fields."}, "checks_against_measurements": ["On 13 measured peak cross sections of main-group molecules (etchants, CO2 and halides of Si, Ga, Ge and Sn), BEB on Hartree–Fock's levels is off by a mean of 1.54 Å² (20.6%), and it misses the limits that were set beforehand (20% in values, 50% in their differences, and 85% of those with the right sign). Its mean signed error is -9.8%, and its largest is 3.71 Å². Its differences between related molecules are 38% off, and 10 of the 11 that are clearly not zero have the right sign. On those 13, BEB on G₀W₀'s levels is off by 22.7%, and misses the limits too. On 7 more (alcohols, oxides of nitrogen and C2H2), which are too few to judge, the two are off by 12.5% and 20.6%, or 16.1% and 19.5% with a rough value for SiMe4.", "The rates, and the cross sections away from the peak, aren't checked.", "On 240 measured photoelectron bands up to 20 eV, of 50 small closed-shell molecules with no metal (matched in order), G₀W₀ is off by a mean of 0.24 eV (1.6%) and at most 1.0 eV, which passes the limit of 3% that was set beforehand. On 58 measured first bands of closed shells, many with heavy atoms, G₀W₀ is off by a mean of 0.15 eV (1.3%) and at most 0.5 eV, which passes the limit of 3% that was set beforehand. Radicals' aren't checked.", "On 16 measured polarisabilities (of hydrides, halides, three metallocenes and OsO4), ωB97M-V is off by a mean of 0.31 Å³ (3.6%), which passes the limit of 6% that was set beforehand, as do its trends. It had no case like this one, so this counts as unchecked."], "vertical_ionisation_energy_eV": {"ωB97M-V": 10.78, "PBE0-D3(BJ)": 10.41, "r²SCAN-D4": 10.16, "B2GP-PLYP-D3(BJ)": 10.69, "CCSD(T)": 10.94}, "Hartree–Fock_orbitals_[binding_eV,kinetic_eV,electrons]": [[11.6, 25.6, 2, "moved to the ionisation energy"], [12.1, 24.9, 4], [12.7, 24.0, 4], [13.1, 27.3, 2], [15.3, 25.4, 4], [17.2, 32.9, 2], [18.9, 55.0, 2], [21.6, 47.7, 2], [23.3, 49.6, 2], [29.4, 15.4, 4], [30.9, 16.2, 2], [40.9, 71.2, 2], [211.1, 297.0, 2], [563.4, 794.4, 2]], "BEB_cross_section_Å²": {"12 eV": 0.153, "15 eV": 1.61, "20 eV": 4.63, "30 eV": 8.84, "50 eV": 12.4, "70 eV": 13.1, "100 eV": 12.8, "200 eV": 10.0, "500 eV": 5.85, "1000 eV": 3.53}, "its_peak": {"eV": 74, "Å²": 13.2}, "BEB_rate_coefficient_for_Maxwellian_electrons_m³_per_s": {"kT = 2 eV": {"value": 2.2e-16, "with_the_methods'_highest_and_lowest_ionisation_energies": [2.1e-16, 2.5e-16]}, "kT = 3 eV": {"value": 2.1e-15, "with_the_methods'_highest_and_lowest_ionisation_energies": [2.1e-15, 2.4e-15]}, "kT = 5 eV": {"value": 1.6e-14, "with_the_methods'_highest_and_lowest_ionisation_energies": [1.6e-14, 1.7e-14]}, "kT = 10 eV": {"value": 8.8e-14, "with_the_methods'_highest_and_lowest_ionisation_energies": [8.7e-14, 9e-14]}}, "on_G₀W₀'s_levels": {"G₀W₀_levels_[binding_eV,kinetic_eV,electrons,make-up]": [[11.0, 25.9, 2, "100% Cl 3p"], [11.5, 25.3, 4, "98% Cl 3p"], [12.1, 24.3, 4, "98% Cl 3p"], [12.4, 29.0, 2, "83% Cl 3p"], [14.2, 30.0, 2, "69% Cl 3p"], [14.5, 24.4, 2, "75% Cl 3p"], [15.9, 36.3, 2, "47% Cl 3p, 29% O 2p"], [17.1, 48.9, 2, "57% O 2p, 22% Cl 3p"], [19.8, 47.4, 2, "60% O 2p"], [22.0, 50.4, 2, "70% O 2p, 25% H 1s"], [24.9, 15.6, 4, "79% Cl 3s"], [26.1, 16.7, 2, "71% Cl 3s, 20% B 2s"], [35.8, 71.5, 2, "69% O 2s, 21% H 1s"], [190.2, 296.7, 2, "100% B 1s", "DFT's"], [526.7, 793.8, 2, "100% O 1s", "DFT's"]], "BEB_cross_section_Å²": {"12 eV": 0.225, "15 eV": 2.1, "20 eV": 5.47, "30 eV": 10.1, "50 eV": 13.9, "70 eV": 14.6, "100 eV": 14.1, "200 eV": 11.0, "500 eV": 6.36, "1000 eV": 3.83}, "its_peak": {"eV": 71, "Å²": 14.6}, "BEB_rate_coefficient_for_Maxwellian_electrons_m³_per_s": {"kT = 2 eV": 2.8e-16, "kT = 3 eV": 2.7e-15, "kT = 5 eV": 1.9e-14, "kT = 10 eV": 1e-13}, "agreement": "Its first level, at 10.99 eV, is 2% above ωB97M-V's vertical ionisation energy. Its peak is 11% above that on Hartree–Fock's levels, and its rate at kT = 3 eV is 24% above theirs."}, "in_ωB97M-V": {"dipole_moment_D": 4.74, "mean_polarisability_Å³": 9.68}, "atoms_in_ωB97X-D3(BJ)_Å": "B 0.000 0.000 0.000; Cl -0.670 -1.532 -0.666; Cl 0.513 1.242 -1.197; Cl -0.924 0.666 1.419; O 1.452 -0.491 0.669; H 1.876 0.276 1.084; H 1.266 -1.148 1.359", "run_times": ["ωB97X-D3(BJ) relaxations of a neutral species, with its vibrations, and its single points in four functionals and with spin–orbit coupling, and its ions at that structure, its Hartree–Fock orbitals and its dipole in small fields, in PySCF (7 atoms): 457 s on 4 vCPUs (AMD EPYC).", "ωB97X-D3(BJ) single points of a neutral and its cation, with the neutral's Hartree–Fock orbitals and G0W0 levels, in PySCF (7 atoms): 58 s on 4 vCPUs (AMD EPYC)."]}